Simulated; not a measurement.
{"formula": "V6O5F19", "space_group": "P1", "property": "relaxed structure and formation energy", "method": {"name": "r²SCAN+U+rVV10 (U = 1 eV on V)", "program": "dft", "known_error": "On oxides and halides with a U in our tests, it missed measured formation enthalpies by 0.03 eV per atom and volumes by 2% on average; but in 131 F-rich crystals, r²SCAN+rVV10, mostly without a U, made every volume smaller than the measured one, by 6% on average. Its competing phases and elements may have used any of our builds. Put on one zero, their energies agreed within 0.13 meV per atom in nine of ten, but about one magnetic run in fifty ended in another state."}, "notes": ["The energies of the metals with a U, and of O₂, F₂ and Cl₂, each have a shift that is fitted to measured formation enthalpies.", "In our tests on fluorides of Cr and Co, the method favoured the metal's higher valence by about 0.2 eV per metal atom, which bears on the energy above the hull.", "A label such as V1 counts that element's sites, in the structure's order.", "The formation energy is relative to V's fitted energy, O₂'s fitted energy and F₂'s fitted energy.", "Its gap is called direct or indirect in the zone of the magnetic cell, which is twice as large as the crystal's primitive cell and folds its bands.", "In our tests on five chlorides and bromides, the gap in r²SCAN with a U was up to 1.5 eV too narrow. We have tested no fluoride, whose gap may be several eV too narrow.", "r²SCAN+U+rVV10 can choose the wrong magnetic order, or give one to a crystal that really has none.", "A U can give moments to a compound with one d electron that really has none, as it does the metal SrVO₃, and VO₂, whose ions really pair."], "caution": "Some of these results are doubtful; see the notes after them.", "values": {"formation_energy_eV_per_atom": -2.728, "energy_above_hull_meV_per_atom": 19, "band_gap_eV": 1.76, "gap_is_direct": true, "least_direct_gap_eV": 1.76, "density_g_per_cm3": 3.46, "volume_Å3_per_atom": 11.94, "magnetic_order": "antiferromagnetic", "kind_of_order_is_decided_in_this_method": true, "net_moment_μB_per_formula_unit": 0.0, "dimensions_of_bonding": 2, "is_polar": true, "nearest_neighbours_Å": {"V–O": 1.57, "V–F": 1.73}, "neighbours": {"V1 and V5": "2 O (1 at 1.59 to 1.60 and 1 at 2.04 to 2.15 Å) and 4 F (3 at 1.74 to 1.77 and 1 at 2.27 to 2.53 Å)", "V2": "5 F (2 at 1.73, 1 at 1.78 and 2 at 1.94 Å) and 1 O at 2.17 Å [VF₅O octahedron, uneven bonds, angles 81 to 99°]", "V3": "1 O at 1.59 Å and 5 F (2 at 1.74, 2 at 1.89 and 1 at 2.43 Å)", "V4 and V6": "2 O (1 at 1.57 and 1 at 2.42 Å) and 4 F at 1.74 to 1.97 Å [VO₂F₄ octahedron, uneven bonds, angles 76 to 104°]", "O1, O2 and O4": "2 V (1 at 1.57 to 1.59 and 1 at 2.17 to 2.42 Å) (178 to 179° apart)", "O3 and O5": "2 V (1 at 1.59 to 1.60 and 1 at 2.04 to 2.15 Å) (173 to 176° apart)", "F1, F2, F3, F8, F9, F10, F11, F12, F13, F17, F18 and F19": "1 V at 1.73 to 1.74 Å", "F4, F5, F15 and F16": "2 V at 1.89 to 1.97 Å (161 to 169° apart)", "F6, F7 and F14": "2 V (1 at 1.75 to 1.78 and 1 at 2.27 to 2.53 Å) (161 to 180° apart)"}, "shortest_distances_of_other_pairs_Å": {"V–V": 3.63}, "lowest_mixture_of_other_formulas": [{"formula": "VOF3", "space_group": "P2_1/c", "share_of_atoms": 0.833, "formation_energy_eV_per_atom": -2.7, "structure_is_from": "our own calculations"}, {"formula": "VF4", "space_group": "P2_1/c", "share_of_atoms": 0.167, "formation_energy_eV_per_atom": -2.982}], "energy_above_that_mixture_meV_per_atom": 19}, "structure": {"cell": {"a": 5.505, "b": 5.507, "c": 12.14, "alpha": 76.87, "beta": 89.38, "gamma": 87.35}, "sites": [["V", "1a", 0, 0, 0], ["V", "1a", -0.0109, 0.2305, 0.3341], ["V", "1a", 0.4604, 0.7014, 0.3342], ["V", "1a", 0.4581, 0.0473, 0.6665], ["V", "1a", 0.5542, 0.5075, 1.0001], ["V", "1a", 0.958, 0.5478, 0.6666], ["O", "1a", 0.2624, 0.5007, 0.3343], ["O", "1a", 0.2659, 0.8465, 0.6666], ["O", "1a", 0.7529, 0.709, 1.0003], ["O", "1a", 0.764, 0.3486, 0.6668], ["O", "1a", 0.789, 0.2113, 0.9995], ["F", "1a", 0.0159, 0.9854, 0.8584], ["F", "1a", 0.0194, 0.6664, 0.524], ["F", "1a", 0.027, 0.3323, 0.1895], ["F", "1a", 0.2524, 0.9827, 0.3354], ["F", "1a", 0.251, 0.3307, 0.6648], ["F", "1a", 0.2731, 0.6784, 0.0008], ["F", "1a", 0.2622, 0.1664, 0], ["F", "1a", 0.5213, 0.4951, 0.8591], ["F", "1a", 0.5241, 0.1615, 0.524], ["F", "1a", 0.5144, 0.8299, 0.1923], ["F", "1a", 0.519, 0.6848, 0.4761], ["F", "1a", 0.5229, 0.3518, 0.1409], ["F", "1a", 0.5183, 0.0241, 0.8091], ["F", "1a", 0.7643, 0.0076, 0.3337], ["F", "1a", 0.7456, 0.4962, 0.3327], ["F", "1a", 0.7527, 0.8307, 0.6685], ["F", "1a", 1.0141, 0.8461, 0.1419], ["F", "1a", 1.0252, 0.5179, 0.809], ["F", "1a", 1.0226, 0.1916, 0.4788]], "relaxed_in": "r²SCAN+U+rVV10 (U = 1 eV on V)", "before_relaxation": {"source": "a calculated one from the Materials Project", "space_group": "P1", "cell": {"a": 5.378, "b": 5.623, "c": 14.831, "alpha": 79.62, "beta": 89.58, "gamma": 86.65}, "sites": [["V", "1a", 0, 0, 0], ["V", "1a", 0.0053, 0.2615, 0.3334], ["V", "1a", 0.4749, 0.7175, 0.3388], ["V", "1a", 0.4807, 0.0639, 0.6719], ["V", "1a", 0.5475, 0.5109, 0.9974], ["V", "1a", 0.9718, 0.5753, 0.664], ["O", "1a", 0.3046, 0.4811, 0.3578], ["O", "1a", 0.3116, 0.8322, 0.6906], ["O", "1a", 0.7209, 0.7459, 0.9763], ["O", "1a", 0.7442, 0.4154, 0.6454], ["O", "1a", 0.8092, 0.2452, 0.9786], ["F", "1a", 0.0895, 0.9609, 0.8883], ["F", "1a", 0.1125, 0.6573, 0.5553], ["F", "1a", 0.1158, 0.3306, 0.2196], ["F", "1a", 0.2191, 0.9593, 0.358], ["F", "1a", 0.2279, 0.3119, 0.6948], ["F", "1a", 0.2431, 0.6399, 0.025], ["F", "1a", 0.2811, 0.1253, 0.0279], ["F", "1a", 0.4442, 0.464, 0.8891], ["F", "1a", 0.4446, 0.1807, 0.5535], ["F", "1a", 0.445, 0.836, 0.221], ["F", "1a", 0.5997, 0.7465, 0.4458], ["F", "1a", 0.6027, 0.3796, 0.1136], ["F", "1a", 0.6122, 0.0718, 0.7805], ["F", "1a", 0.7368, 0.0991, 0.3099], ["F", "1a", 0.7885, 0.5675, 0.3117], ["F", "1a", 0.7905, 0.8945, 0.6415], ["F", "1a", 0.9272, 0.8701, 0.1139], ["F", "1a", 0.9524, 0.5845, 0.7826], ["F", "1a", 0.9564, 0.2449, 0.4526]]}}, "notes_on_the_results": {"notes": ["DFT reaches this structure both by itself and after a learned potential has taken the relaxation's first steps. No distortion of lower symmetry was looked for, except any that an order of spins or orbitals brings, so the crystal may be unstable against one.", "The hull is built from a list of measured and predicted phases of these elements, in the same method. Most of those were relaxed by a learned potential and then loosely by DFT, which in a few left the potential's cell as it was. Where a further search of such a phase's structure and magnetic order ended lower and lowers the hull, that result counts.", "The crystal's relaxation moved far from the starting structure.", "Through their 2 O and 4 F, V1 and V4 to V6 each share corners with 4 V (V–O/F–V 161 to 179°). Through their 1 O and 5 F, V2 and V3 each share corners with 4 V (V–O/F–V 168 to 180°).", "The strongest bonds, judged by their lengths, form layers, and the shortest contact between those is F–F at 2.75 Å.", "Another structure of this formula, one from the Materials Project in space group P1 too, lies 1 meV per atom above the crystal, which counts as a tie, and its volume is about 2% larger.", "Occupations of the d shells' natural orbitals, out of 1 for each spin, with U = 1 eV on V: V1, 0.35, 0.33, 0.31, 0.29, 0.23 in both spins; V2, majority 0.97, 0.32, 0.24, 0.22, 0.21 and minority 0.28, 0.21, 0.20, 0.18, 0.10; V3, majority 0.36, 0.34, 0.33, 0.28, 0.21 and minority 0.36, 0.33, 0.30, 0.29, 0.21; V4, 0.38, 0.34, 0.31, 0.28, 0.21 in both spins. Other sites are left out.", "The electrons with a U may settle in several states, and this is the lowest that a search found in this cell."]}, "run_times": {"relaxation_and_ground_state": ["The learned potential PET-OMat, first guess at the structure, which DFT may not use (30 atoms): 17 s on 4 vCPUs (AMD EPYC).", "r²SCAN+U+rVV10 single point, 27 runs: from 11 s (30 atoms, 32 k-points, light settings) to 3.5 min (60 atoms, 36 k-points, spin-polarised, light settings) on 16 vCPUs, summing to 26 min.", "r²SCAN+U+rVV10 search for the lowest filling of the orbitals, 3 runs (spin-polarised, light settings): from 21 s (60 atoms, 4 k-points) to 47 s (30 atoms, 9 k-points) on 16 vCPUs, summing to 94 s.", "r²SCAN+U+rVV10 relaxation, 9 runs (spin-polarised): from 35 s (30 atoms, 24 k-points, 2 steps) to 19 min (60 atoms, 75 k-points, 3 steps) on 16 vCPUs, summing to 37 min.", "r²SCAN+U+rVV10 single point with band energies, 2 runs (60 atoms, 75 k-points, spin-polarised): 7.7 min (bands at 46 k-points) and 8.2 min (bands at 95 k-points) on 16 vCPUs (Intel Xeon).", "Together these used 21 vCPU-hours."]}}